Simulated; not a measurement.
{"formula": "Ag2BeSnS4", "space_group": "I-42m", "property": "phonon spectrum", "method": {"name": "harmonic phonons by finite displacements in r²SCAN", "program": "The DFT code for the forces and phonopy 4.13 for the interpolation, with our own scripts for the force constants and sums", "known_error": "In our tests of r²SCAN on insulators without moments, the highest optical frequency at Γ, without any longitudinal shift, was typically 1.3% from the measured one (91 crystals) and the entropy at 298 K 1.2% (62), with nine in ten within about 6 and 4%, but one soft polar mode was 30% too low."}, "notes": ["The force constants are from frozen waves at 4 distinct wavevectors, on a superlattice that is at least 10 Å across.", "The LO–TO splitting is from Born charges and ε∞ found by perturbation theory with r²SCAN.", "The optical frequencies at Γ are without the shift of the longitudinal modes.", "The sums over the modes are given whether or not the crystal survives to each temperature, and leave out anharmonicity and thermal expansion.", "An instability between the calculated wavevectors could be missed, as could a weak one to a uniform strain.", "The Debye temperature is that of a Debye spectrum with the same mean frequency, and can lie far from the usual one, which rests on the sound waves.", "The dispersion's lines are in the reciprocal axes of the conventional cell, and run from Γ up to the wave that doubles the primitive cell. A point with * is interpolated, which is least sure for the lowest branches, and can make a real mode imaginary. At ζ = 0 the longitudinal modes have their shift for that direction.", "Wavevectors q are in the reciprocal axes of the conventional cell.", "The values leave out spin–orbit coupling.", "The remaining notes are on the crystal's structure and ground state.", "r²SCAN puts Cu's and Ag's filled d levels too high, so such a compound's gap is typically 0.6 to 1.1 eV too narrow, and can close."], "values": {"has_imaginary_modes": false, "highest_frequency_cm-1": 557, "optical_frequencies_at_gamma_cm-1": [50, 50, 54, 54, 67, 118, 179, 179, 186, 237, 241, 241, 286, 312, 322, 322, 327, 336, 447, 447, 540], "highest_longitudinal_frequency_at_gamma_cm-1": 557, "frequencies_at_zone_boundary_cm-1": {"q = (1/2, 0, 1/2)": [30, 33, 46, 48, 62, 68, 100, 109, 118, 165, 191, 212, 231, 245, 255, 262, 299, 308, 314, 345, 354, 461, 475, 507], "q = (1/2, 1/2, 0)": [31, 35, 39, 50, 56, 63, 75, 82, 111, 180, 181, 192, 211, 222, 277, 280, 301, 326, 328, 332, 344, 454, 463, 540], "q = (0, 0, 1)": [33, 33, 43, 43, 51, 66, 66, 96, 104, 180, 187, 187, 234, 234, 256, 272, 312, 322, 322, 327, 340, 452, 452, 556]}, "dispersion_cm-1": {"(ζ, 0, 0)": {"ζ = 0": [0, 0, 0, 50, 50, 54, 55, 67, 118, 179, 186, 195, 237, 241, 241, 286, 311, 322, 327, 335, 336, 447, 482, 540], "ζ = 1/4*": [27, 36, 43, 47, 50, 65, 80, 82, 113, 168, 194, 204, 225, 242, 252, 277, 305, 316, 316, 342, 348, 453, 481, 523], "ζ = 1/2*": [30, 35, 45, 47, 61, 69, 100, 109, 117, 166, 191, 216, 225, 249, 255, 261, 299, 308, 314, 345, 354, 461, 476, 506], "ζ = 3/4*": [32, 36, 39, 46, 61, 73, 86, 98, 110, 167, 196, 207, 228, 236, 261, 265, 302, 313, 318, 342, 343, 456, 464, 533], "ζ = 1": [33, 33, 43, 43, 51, 66, 66, 96, 104, 180, 187, 187, 234, 234, 256, 272, 312, 322, 322, 327, 340, 452, 452, 556]}, "(ζ, ζ, 0)": {"ζ = 0": [0, 0, 0, 50, 50, 54, 55, 67, 118, 179, 186, 195, 237, 241, 241, 286, 311, 322, 327, 335, 336, 447, 482, 540], "ζ = 1/8*": [20, 28, 38, 49, 51, 54, 68, 76, 115, 177, 181, 205, 226, 244, 246, 282, 307, 318, 323, 333, 348, 450, 481, 532], "ζ = 1/4*": [30, 43, 44, 47, 57, 59, 70, 106, 110, 173, 185, 207, 210, 242, 259, 278, 301, 313, 325, 336, 352, 456, 476, 523], "ζ = 3/8*": [34, 36, 41, 48, 57, 74, 75, 88, 111, 177, 187, 194, 208, 229, 275, 277, 301, 318, 326, 337, 348, 461, 462, 531], "ζ = 1/2": [31, 35, 39, 50, 56, 63, 75, 82, 111, 180, 181, 192, 211, 222, 277, 280, 301, 326, 328, 332, 344, 454, 463, 540]}, "(0, 0, ζ)": {"ζ = 0": [0, 0, 0, 50, 50, 54, 54, 67, 118, 179, 179, 196, 237, 241, 241, 286, 311, 322, 322, 327, 344, 447, 447, 557], "ζ = 1/4*": [15, 15, 31, 50, 50, 55, 55, 65, 117, 180, 180, 194, 239, 240, 240, 285, 312, 322, 322, 327, 343, 448, 448, 557], "ζ = 1/2*": [26, 26, 47, 47, 59, 59, 59, 60, 114, 183, 183, 189, 238, 238, 245, 281, 312, 322, 322, 327, 342, 450, 450, 556], "ζ = 3/4*": [31, 31, 44, 44, 53, 64, 64, 83, 110, 183, 186, 186, 235, 235, 252, 276, 312, 322, 322, 327, 340, 451, 451, 556], "ζ = 1": [33, 33, 43, 43, 51, 66, 66, 96, 104, 180, 187, 187, 234, 234, 256, 272, 312, 322, 322, 327, 340, 452, 452, 556]}}, "density_of_states": {"bin_width_cm-1": 40, "percent_of_modes": [10, 18, 10, 0, 9, 10, 10, 10, 11, 0, 0, 8, 1, 3]}, "mean_frequency_cm-1": 217, "mean_frequency_by_element_cm-1": {"Ag": 67, "Be": 444, "Sn": 142, "S": 254}, "debye_temperature_of_the_mean_frequency_K": 416, "widest_gap_cm-1": 93, "branch_groups": [{"branches": 9, "range_cm-1": [0, 120], "kinetic_energy_percent": {"Ag": 61, "Sn": 25, "S": 13}}, {"branches": 7, "range_cm-1": [165, 286], "kinetic_energy_percent": {"S": 86}}, {"branches": 5, "range_cm-1": [297, 354], "kinetic_energy_percent": {"S": 88, "Sn": 11}}, {"branches": 2, "range_cm-1": [447, 482], "kinetic_energy_percent": {"Be": 87, "S": 13}}, {"branches": 1, "range_cm-1": [506, 557], "kinetic_energy_percent": {"Be": 85, "S": 14}}], "zero_point_energy_meV_per_atom": 40.3, "vibrational_free_energy_meV_per_atom": {"50 K": 39, "100 K": 34, "200 K": 14, "298 K": -15, "600 K": -147, "1000 K": -380}, "vibrational_entropy_J_per_K_mol_atoms": {"50 K": 6.1, "100 K": 13.2, "200 K": 24.7, "298 K": 33.0, "600 K": 49.4, "1000 K": 61.9}, "isochoric_heat_capacity_J_per_K_mol_atoms": {"50 K": 7.7, "100 K": 13.2, "200 K": 19.7, "298 K": 22.1, "600 K": 24.2, "1000 K": 24.7}, "isochoric_specific_heat_at_298_K_J_per_g_K": 0.375, "mean_on_site_force_constant_N_per_m": {"Ag": 47, "Be": 111, "Sn": 215, "S": 137}, "rms_displacement_along_one_axis_at_298_K_Å": {"Ag": 0.181, "Be": 0.113, "Sn": 0.101, "S": 0.111}, "rms_displacement_along_one_axis_at_0_K_Å": {"Ag": 0.057, "Be": 0.071, "Sn": 0.039, "S": 0.053}, "rms_displacement_by_axis_at_298_K_Å": {"Ag": {"c": 0.126, "perpendicular to c": 0.203}, "Be": {"c": 0.118, "perpendicular to c": 0.11}, "Sn": {"c": 0.105, "perpendicular to c": 0.098}, "S": {"c": 0.109, "perpendicular to c": 0.112}}}, "structure": {"cell": {"a": 5.25, "c": 12.269}, "sites": [["Ag", "4d", 0, 0.5, 0.25], ["Be", "2a", 0, 0, 0], ["Sn", "2b", 0, 0, 0.5], ["S", "8i", 0.2258, 0.2258, 0.108]], "relaxed_in": "r²SCAN", "starting_structure": "a calculated one, made by putting other elements into a structure from the Materials Project or the Crystallography Open Database and relaxing it with the learned potential PET-OMat"}, "ground_state": {"method": "r²SCAN", "program": "dft", "energy_above_hull_meV_per_atom": 36, "magnetic_order": "none"}, "notes_on_the_results": {"notes": ["The zone's boundary is listed only where a wave doubles the cell. The softest mode there has 86% of its kinetic energy on Ag and 10% on S, and moves the atoms mostly perpendicular to c. Ag moves furthest."]}, "run_times": {"this_property": ["r²SCAN single point (8 atoms, 8×8×8 k-mesh): 30 s on 4 vCPUs (AMD EPYC).", "r²SCAN single point, 34 runs: from 14 s (8 atoms, 8×8×8 k-mesh) to 45 s (16 atoms, 256 k-points) on 16 vCPUs, summing to 17 min.", "r²SCAN DFPT permittivity and Born charges with their ground state (8 atoms, 243 k-points, further k-points of its own for the field's response): 27 s on 16 vCPUs (AMD EPYC).", "phonopy, phonon spectrum and thermal properties from given force constants (8 atoms): 3 s on 4 vCPUs (AMD EPYC).", "phonopy, phonon density of states from given force constants (8 atoms): 2 s on 4 vCPUs (AMD EPYC).", "phonopy, phonon dispersion from given force constants (8 atoms): 2 s on 4 vCPUs (AMD EPYC).", "Together these used 4.8 vCPU-hours."]}}